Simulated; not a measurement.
{"title": "Cl₂ breaking its Cl–Cl bond, on bare RuO₂(110)", "sort": "an etchant's dissociation", "process": "chemical etching, by neutral molecules or atoms in a vacuum, with no ions, light or solvent", "equation": "the surface + Cl₂(g) → 2 Cl (each on 1 Ru)", "notation": "A star marks an atom that is bound to the rest of the solid, a dot a dangling bond, and (g) one molecule or atom in the gas.", "surface": "bare RuO₂(110).", "molecules": ["Cl₂, chlorine"], "series": [{"series": "A molecule breaks one of its bonds on a bare surface (the surface: bare RuO₂(110))", "what_changes": "the etchant", "here": "Cl₂"}, {"series": "A molecule breaks one of its bonds on a bare surface (the etchant: Cl₂)", "what_changes": "the surface and its site", "here": "bare RuO₂(110)"}], "method": {"slab": "The slab was cut from the bulk crystal, with 3 trilayers. The lowest is held at the bulk's places. For this record DFT relaxed all but the 36 held atoms of the slab's 108 (Ru₃₆O₇₂), in a periodic cell of 11.25 by 11.25 Å at 112° (1.18 nm²) that is 25 Å high.", "dft": "Plane-wave PAW DFT, with a cutoff of 540 eV (around which the plane waves fade out), a 3×3 mesh of k-points centred on Γ, Gaussian smearing of 0.2 eV and a dipole correction. Each gas is one molecule in a box, at the same cutoff. Structures were converged on r²SCAN+rVV10's own forces, to 0.03 eV/Å unless a doubt says otherwise, by our optimiser, in which a learned potential only chooses the next point. Each energy is then a single point with a search for lower electronic states, magnetic ones included. That search keeps the metal's magnetic order.", "search": "Paths were searched with the potential PET-MAD (PET-MAD-S 1.6, learned from r²SCAN without spin), with D3(BJ) added. From 3 choices of reacting atoms it relaxed 97 poses with the bonds half made, tried to climb from 16 of them to saddles, and drove the bonds from 10 other starts, and found 13 paths, repeats included. The choices were of these sorts: with only Cl drawn to Ru; with Cl drawn to Ru and Cl to O; with Cl drawn to Ru and Cl to Ru. One of the lowest paths was then tried in DFT. A lower path, or another reaction altogether, may exist. Any barrier between the gas and the path's start wasn't searched for in DFT. Beside those counts, a second search from 34 new starts, with another learned potential, offered DFT two further paths. The lowest product was sought from poses of the whole gas, and then by 388 relaxations in another learned potential, with the fragments set down at random sites or as in like cases' products. DFT relaxed 3 of the forms that those searches gave. The times that are listed leave out those searches' runs on the potentials.", "zero_point_terms": "They are harmonic, from the vibrations of 12 atoms at and around the reacting bonds, with all the others held.", "warnings": "The optimiser's points go through the program's interface for dynamics, which can warn of a trajectory's energy whenever the search jumps to an unrelated structure. A real change of electronic state at a given structure shows against its single point, and is then listed as a doubt."}, "known_errors": ["This sort of step hasn't been checked against measurements. Where 17 saddles from the same search were set against experiments, mostly for small molecules on silicon and metals, r²SCAN+rVV10's energy from the gas was off by 0.38 eV on average (70% of their mean size), and too low in 16. In a related check of 14 measured bonds of H, O, Cl and I atoms to metals, r²SCAN+rVV10 overbound by a mean 12% (28% in the four with a halogen), where RPBE erred by 5%.", "In a random 44 steps with a whole barrier, a harder search from another seed moved that by a mean 0.04 eV (3%), and lowered no highest saddle by over 0.05 eV, but in two it found only a barrier 0.3 or 0.5 eV (5 or 48%) higher. Of eight with a partial or stray path, it lowered one by 1.05 eV (75% of those barriers' mean). Of 11 with no barrier, it gave a saddle in one. ", "Energies are electronic ones, extrapolated to no smearing, with no zero-point, thermal or entropy terms and no spin–orbit coupling. They hold for this slab and coverage, and the slab's size wasn't varied for this case."], "reacting_bonds": {"mechanism_searched": "One Cl–Cl bond parts. The halves were drawn towards open atoms of the surface, but are free to end anywhere, or to part further.", "site_and_mechanism": "with Cl drawn to Ru and Cl to Ru", "bonds_to_break": ["Cl109–Cl110"], "pairs_that_the_search_drew_together": ["Ru79–Cl109", "Ru80–Cl110"]}, "outcome": "No barrier was found along this path. DFT followed it downhill to the reacted state. It starts 0.34 eV below the reactants apart, with the gas's nearest atom 3.6 Å from one of the surface's. The lowest product found is another form of 2 Cl (each on 1 Ru).", "values": [{"quantity": "barrier from the path's start to its end", "definition": "No saddle was found, in r²SCAN+rVV10. The other methods didn't test that.", "eV": {"r²SCAN+rVV10": 0.0}}, {"quantity": "reaction energy", "definition": "The energy of the path's end less that of the reactants apart. It's negative where the step releases energy. The product is the minimum in which this path ends, and may not be the lowest.", "eV": {"r²SCAN+rVV10": -3.17, "rev-vdW-DF2": -2.9, "RPBE": -1.9}, "zero_point_term_to_add_eV": {"r²SCAN+rVV10": 0.05}}, {"quantity": "reaction energy to the lowest product found", "definition": "The energy of the same bond's splitting, to the lowest product of a separate search over sites and conformers, which a learned potential proposed and DFT relaxed. No path to that product was calculated. This case's series take this value. In it Cl109 is bonded to Ru79; Cl110 is bonded to Ru83.", "eV": {"r²SCAN+rVV10": -3.27, "rev-vdW-DF2": -3.13, "RPBE": -2.22}}], "notes": ["In rev-vdW-DF2 the atoms' moments differ much from r²SCAN+rVV10's in the surface before the step and the path's end.", "In RPBE the atoms' moments differ much from r²SCAN+rVV10's in the surface before the step and the path's end."], "states": {"about": "All of these are r²SCAN+rVV10's, unless a key names another method. An atom's number is its place in the cell, and a bonded neighbour is any atom within about 1.3 times the sum of the covalent radii, which at a saddle can be a mere contact. Energies count from the surface before the step, with any arriving gas far away. Atoms' moments are Hirshfeld's. Where a molecule has no bound empty level, its LUMO is a state of its box. A d band's centre is taken from 10 eV below the Fermi level to 5 eV above. The dipole is the whole cell's, and is positive where its positive end is on top.", "in_order": [{"state": "the surface before the step", "is": "a minimum", "bonded_neighbours_Å": {"Ru79": "O67 1.85, O93 1.97, O91 1.97, O101 1.97, O100 1.97", "Ru80": "O68 1.85, O102 1.97, O101 1.97, O91 1.97, O92 1.97"}, "bader_charges_e": {"Ru79": 1.74, "Ru80": 1.74}, "moments_muB": {"cell": 10.12, "Ru79": -0.88, "Ru80": -0.88}, "work_function_eV": 5.67, "d_band_centres_from_the_fermi_level_eV": {"Ru79": -1.42, "Ru80": -1.42}, "cell's_moment_by_method_muB": {"r²SCAN+rVV10": 10.1, "rev-vdW-DF2": 6.4, "RPBE": 7.6}, "dipole_e_Å": 0.07}, {"state": "the arriving gas", "is": "a molecule of Cl₂", "lengths_Å": {"Cl109–Cl110": 1.99}, "bonded_neighbours_Å": {"Cl109": "Cl110 1.99", "Cl110": "Cl109 1.99"}, "bader_charges_e": {"Cl109": 0.0, "Cl110": 0.0}, "homo_lumo_gap_eV": {"r²SCAN+rVV10": 3.47}}, {"state": "the path's start", "is": "no minimum, but the point from which DFT's free relaxation began, as the potential's search placed it", "energy_eV": -0.34, "lengths_Å": {"Cl109–Cl110": 1.99, "Ru79–Cl109": 4.18, "Ru80–Cl110": 3.62}}, {"state": "the path's end", "is": "a minimum", "energy_eV": -3.17, "lengths_Å": {"Cl109–Cl110": 3.31, "Ru79–Cl109": 2.26, "Ru80–Cl110": 2.25}, "bonded_neighbours_Å": {"Ru79": "O67 1.97, O101 1.98, O91 1.98, O93 1.99, O100 1.99, Cl109 2.26", "Ru80": "O68 1.97, O101 1.98, O91 1.98, O92 1.99, O102 1.99, Cl110 2.25", "Cl109": "Ru79 2.26", "Cl110": "Ru80 2.25"}, "bader_charges_e": {"Ru79": 1.82, "Ru80": 1.82, "Cl109": -0.38, "Cl110": -0.38, "sum over the atoms from the gas": -0.75}, "moments_muB": {"cell": 9.18, "Ru79": -1.14, "Ru80": -1.14, "Cl109": -0.22, "Cl110": -0.22}, "work_function_eV": 6.43, "dipole_e_Å": -0.42}]}, "structures": {"about": "Positions in Å of the reacting groups and the atoms that hold them, with the vacuum along +z. The minima and saddles are r²SCAN+rVV10's. The slab is periodic in its plane, so two bonded atoms may be printed a cell apart.", "the path's start": "O67 7.88 6.10 11.58; O68 10.45 4.36 11.59; Ru79 7.88 6.10 13.43; Ru80 10.45 4.36 13.45; O91 9.84 6.23 13.62; O92 12.41 4.48 13.62; O93 7.27 7.97 13.62; O100 5.92 5.97 13.62; O101 8.49 4.23 13.62; O102 11.06 2.49 13.62; Cl109 8.63 5.64 17.52; Cl110 10.12 4.40 17.05", "the path's end": "O67 7.88 6.10 11.61; O68 10.46 4.35 11.62; Ru79 7.88 6.10 13.59; Ru80 10.46 4.35 13.59; O91 9.86 6.24 13.57; O92 12.45 4.48 13.55; O93 7.26 7.99 13.55; O100 5.90 5.98 13.55; O101 8.48 4.21 13.57; O102 11.08 2.46 13.55; Cl109 7.80 6.15 15.84; Cl110 10.54 4.30 15.84"}, "notes_on_the_results": {"doubts": ["This slab's lowest state is magnetic in r²SCAN+rVV10, and more weakly so in RPBE, which wasn't checked against a measurement."]}, "run_times": ["search for the step's paths with the learned potential PET-MAD and D3(BJ) (110 atoms): 733 s on 16 vCPUs (AMD EPYC).", "starts for a second search with the learned potential PET-MAD and D3(BJ) (110 atoms): 276 s on 8 vCPUs (Intel Xeon).", "searches for saddles and their ends with a learned potential, and not DFT (110 atoms): 33 s on one shared H100.", "single points on a second search's paths with the learned potential PET-MAD and D3(BJ) (110 atoms): 82 s on 4 vCPUs (AMD EPYC).", "r²SCAN+rVV10 relaxation, with the learned potential PET-MAD choosing the steps, 5 runs (108 to 110 atoms): 795 to 3,082 s each on 32 vCPUs (AMD EPYC, AMD EPYC 9755, Intel Xeon, Intel Xeon 6975P-C, Intel Xeon Platinum 8488C).", "r²SCAN+rVV10 single point, with a search for lower electronic states, 7 runs (108 to 110 atoms): 326 to 888 s each on 32 vCPUs (AMD EPYC, AMD EPYC 9755, Intel Xeon, Intel Xeon 6975P-C).", "r²SCAN+rVV10 relaxation of a molecule in the DFT code, with the learned potential PET-MAD choosing the steps (2 atoms): 11 s on 8 vCPUs (AMD EPYC).", "r²SCAN+rVV10 single point of a molecule in the DFT code, with a search for lower electronic states (2 atoms): 11 s on 8 vCPUs (AMD EPYC).", "r²SCAN+rVV10 search for saddles and their ends in the DFT code, with the learned potential PET-MAD choosing the steps (110 atoms): 1,608 s on 32 vCPUs (AMD EPYC).", "rev-vdW-DF2 single point, with a search for lower electronic states, 3 runs (108 to 110 atoms): 278 to 725 s each on 32 vCPUs (AMD EPYC, Intel Xeon 6975P-C).", "RPBE single point, with a search for lower electronic states, 3 runs (108 to 110 atoms): 243 to 703 s each on 32 vCPUs (AMD EPYC, Intel Xeon, Intel Xeon 6975P-C).", "rev-vdW-DF2 single point of a molecule in the DFT code, with a search for lower electronic states (2 atoms): 10 s on 8 vCPUs (AMD EPYC).", "RPBE single point of a molecule in the DFT code, with a search for lower electronic states (2 atoms): 5 s on 8 vCPUs (AMD EPYC).", "r²SCAN+rVV10 force constants by finite differences in the DFT code, 2 runs (108 to 110 atoms): 7,112 to 7,679 s each on 32 vCPUs (AMD EPYC, Intel Xeon).", "r²SCAN+rVV10 force constants by finite differences in the DFT code (2 atoms): 37 s on 8 vCPUs (AMD EPYC)."]}